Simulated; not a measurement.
{"title": "Co-reactant's ligand exchange, on α-cristobalite SiO₂(101) with 4.9 single silanols per nm²: first AlMe₃ monomer binds at O–H and loses Me as CH₄; and in this step MeOH replaces the grafted group's Me with OMe, releasing CH₄", "sort": "co-reactant's ligand exchange", "process": "Steps of this sort occur in a co-reactant's half-cycle of atomic layer deposition. These molecules and this surface are one of many combinations that were calculated for comparison, and need not be a working process.", "equation": "O–AlMe₂* + MeOH → O–AlMe(OMe)* + CH₄", "notation": "A star marks what is bound to the surface. The atoms before a grafted atom count the surface's hydrogens that its ligands have taken, and it may be bonded to more. Me is methyl.", "surface": "α-cristobalite SiO₂(101) with 4.9 single silanols per nm², carrying the product of O–H* + AlMe₃ → O–AlMe₂* + CH₄. Its Al atom is bonded to one O and one OH of the face's own", "molecules": ["AlMe₃, trimethylaluminium (TMA)", "MeOH, methanol", "CH₄, methane"], "series": [{"series": "on α-cristobalite SiO₂(101) with 4.9 single silanols per nm²: first MMe₃ binds at O–H and loses Me as CH₄; and in this step MeOH replaces the grafted group's Me with OMe, releasing CH₄", "what_changes": "the central atom M", "here": "Al"}, {"series": "on α-cristobalite SiO₂(101) with 4.9 single silanols per nm²: first AlL₃ binds at O–H and loses L as HL; and in this step MeOH replaces the grafted group's L with OMe, releasing HL", "what_changes": "the ligand L", "here": "Me"}, {"series": "on α-cristobalite SiO₂(101) with 4.9 single silanols per nm²: first a precursor of Al binds at O–H and loses Me as CH₄; and in this step MeOH replaces the grafted group's Me with OMe, releasing CH₄", "what_changes": "the rest of the precursor", "here": "AlMe₃ monomer"}, {"series": "on α-cristobalite SiO₂(101) with 4.9 single silanols per nm²: first AlMe₃ monomer binds at O–H and loses Me as CH₄; and in this step HY replaces the grafted group's Me with Y, releasing CH₄", "what_changes": "the molecule HY", "here": "MeOH"}], "method": {"slab": "The slab was cut from the bulk crystal, with two sheets of tetrahedra. Its lowest layers are held at the bulk's places, and their cut bonds are capped with H. Its top was annealed with the learned potential PET-MAD-S 1.6, and r²SCAN+rVV10 then chose among several forms. The cell has r²SCAN+rVV10's own lattice constants. For this record DFT relaxed all but the 40 held atoms of the slab's 120 (AlSi₃₂C₂H₂₁O₆₄), in a periodic cell of 12.86 by 12.86 Å at 99° (1.63 nm²) that is 25 Å high. Any DFT that went into making the slab beforehand, as for its lattice constants, was done in our DFT code, another plane-wave PAW code.", "dft": "Plane-wave PAW DFT in VASP 6.6.1, with a cutoff of 500 eV, the Γ point alone, Gaussian smearing of 0.01 eV and a dipole correction. Each gas is one molecule in a box, at the same cutoff. The PAW datasets are VASP's Al, C_GW_new, H_GW, O_GW_new and Si, whose projectors are applied in real space on slabs. Structures were converged on r²SCAN+rVV10's own forces, to 0.03 eV/Å unless a doubt says otherwise, by our optimiser, in which a learned potential only chooses the next point. Each energy is then a single point from a fresh start, with its total moment held at a whole number. Where a closed shell on a slab had orbitals that polarise easily, or a narrow gap, a start with opposed moments was tried too, and a triplet if that won, if the gap was narrow or, in r²SCAN+rVV10, if one atom had filled and empty levels close together. A molecule with a small gap was tried at other total moments. Other methods began from r²SCAN+rVV10's moments, and on a slab kept an open shell's total. The lowest state is given, and that search can miss a lower one. The values in HSE06-D3(BJ), rev-vdW-DF2 and RPBE are such single points on r²SCAN+rVV10's structures, and not those methods' own minima or saddles. RPBE has no dispersion term, so can put a state that dispersion binds, as it does a large adsorbed molecule, far too high. Short launches in RPBE start each run, seed its spins, and print the charges of r²SCAN+rVV10's orbitals, which they then hold still. Their energies and forces, of which VASP can warn, aren't used.", "search": "Paths were searched with the potential PET-MAD (PET-MAD-S 1.6, learned from r²SCAN without spin), with D3(BJ) added. From 6 choices of reacting atoms it relaxed 214 poses with the bonds half made, tried to climb from 32 of them to saddles, and drove the bonds from 20 other starts, and found 38 paths, repeats included. The choices were of these sorts: at the grafted Al, with the molecule's hydrogen going straight to the Me; at the grafted Al, with the molecule's proton passed on by an OH bonded to one Si; at the grafted Al, with the molecule's proton passed on by an OH bonded to one Al and one Si. A second learned potential made 173 further searches for saddles and relaxed 200 poses of the adsorbed gas. 9 of the lowest paths were then tried in DFT. The record gives one that runs downhill from the gas if there is one, and otherwise the lowest, preferring those without side reactions. Each saddle has a negative curvature in DFT, and was followed down on both sides. A lower path, or another reaction altogether, may exist. Any barrier between the gas and the path's start wasn't searched for in DFT.", "clusters": "A value “on a cluster” is the slab's in HSE06-D3(BJ), plus the named method's less HSE06-D3(BJ)'s on C3H19AlO4Si2, which is cut from each structure around the reacting atoms, with H on its 7 cut bonds. A gas is its own cluster. Those runs are PySCF's, all-electron and scalar-relativistic (X2C), with density fitting and no counterpoise correction. The functionals are in x2c-TZVPPall with added diffuse functions, and the VV10 and rVV10 terms are evaluated on densities that were converged without them. CCSD(T) is on restricted Hartree–Fock orbitals in x2c-TZVPPall, with a frozen core, and without the empty natural orbitals that MP2 and HSE06 hardly fill. MP2 adds those orbitals and the step to x2c-QZVPPall with diffuse functions, without extrapolating. Whatever the cluster leaves out, such as most of a molecule's binding by dispersion, stays the hybrid's. As a test of the cut, the change from r²SCAN+rVV10 to HSE06-D3(BJ) in the barrier differs by 0.04 eV between cluster and slab, or 5% of that value. In six other cases, ωB97M-V's values on a cluster lay a mean 0.07 eV (6%) from its values on the whole slab in our DFT code, mostly binding more, and 0.19 eV (25%) for one adsorption.", "zero_point_terms": "They are harmonic, from the vibrations of 14 atoms at and around the reacting bonds, with all the others held. Each is for r²SCAN+rVV10's own states, and needn't suit a method whose value is between others. None is given for a value whose free molecule isn't wholly among those atoms. DFT's are from central differences of 0.03 Å, which soften the turning of an X–H, so that a free H₂'s or HF's reads up to about 200i cm⁻¹. "}, "known_errors": ["This sort of step missed our check against measurements. Against 4 measured apparent activation energies, of silanes with silica's OH and of water with Al–CH₃, with zero-point terms added, r²SCAN+rVV10 was off by 0.27 eV on average (31% of their mean size), and too low in 2. On the same structures the error was 0.26 eV (30%) in HSE06-D3(BJ), 0.28 eV (33%) in rev-vdW-DF2, 0.48 eV (56%) in RPBE. Of 5 differences over 0.3 eV between those cases, r²SCAN+rVV10 had the right sign in 3, and was off by 0.45 eV (55%) on average. One reference was measured in supercritical CO₂, and one is our slope through two measured rates. No barrier of a metal precursor, or on a nitride, was checked. As a rough test of energies, one molecule's ligand exchanges in r²SCAN+rVV10 released this share of a whole cycle's measured heat, which includes the film's condensation: 72% for Al₂O₃. These checks, and any counts of repeated searches, are from calculations in our DFT code, another code. On our DFT code's structures for 81 cases, VASP's barriers and energies differed from that code's by a mean 0.016 eV in r²SCAN+rVV10 (1.4% of their mean size), by 0.009 eV or less in HSE06-D3(BJ) and RPBE (under 1%), and by 0.031 eV in rev-vdW-DF2 (3%). In the 38 quickest of 64 cases that were repeated whole, r²SCAN+rVV10's values differed by a median 0.013 eV (1%). But three of those searches ended with another path or site, and had values up to fourfold, or 1.5 eV, apart.", "In 97 random steps of this kind, searched with one potential, a second search with twice the tries found a path more than 0.1 eV lower, or one with no barrier, in 16, where barriers averaged 0.9 eV. Three slower ones hadn't ended, and neither search can find a mechanism that wasn't among its routes.", "In our DFT code, a finer k-mesh moved barriers and reaction energies by under 0.01 eV on average (under 1%), and by 0.17 eV at most.", "Energies are electronic ones, extrapolated to no smearing, with no zero-point, thermal or entropy terms and no spin–orbit coupling. They hold for this slab and coverage, and the slab's size wasn't varied for this case."], "reacting_bonds": {"site_and_mechanism": "at the grafted Al, with the molecule's proton passed on by an OH bonded to one Si", "bonds_to_form": ["Al112–O122", "H126–O106", "H109–C113"], "bonds_to_break": ["O122–H126", "O106–H109", "Al112–C113"]}, "outcome": "One saddle was found on the path.", "values": [{"quantity": "barrier", "definition": "The energy of the saddle less that of the adsorbed complex. The path itself starts 0.35 eV above the latter, and no barrier between those two was calculated.", "eV": {"r²SCAN+rVV10": 0.83, "CCSD(T) on a cluster": 1.05, "HSE06-D3(BJ)": 0.92, "rev-vdW-DF2": 0.81, "RPBE": 0.75, "ωB97M-V on a cluster": 1.01}, "agreement": "The slab's 3 methods with dispersion span 0.11 eV, or 13% of r²SCAN+rVV10's value.", "zero_point_term_to_add_eV": {"r²SCAN+rVV10": -0.15}}, {"quantity": "saddle's energy from the gas", "definition": "The energy of the saddle less that of the reactants apart. It's negative where the saddle lies below the gas's level.", "eV": {"r²SCAN+rVV10": -0.21, "CCSD(T) on a cluster": 0.11, "HSE06-D3(BJ)": -0.06, "rev-vdW-DF2": -0.17, "RPBE": 0.33, "ωB97M-V on a cluster": 0.08}, "agreement": "The slab's 3 methods with dispersion agree on the sign, and span 0.15 eV, or 71% of r²SCAN+rVV10's value. RPBE, without dispersion, has the opposite sign to r²SCAN+rVV10. CCSD(T) on a cluster has the opposite sign to r²SCAN+rVV10. ωB97M-V on a cluster has the opposite sign to r²SCAN+rVV10."}, {"quantity": "reverse barrier", "definition": "The energy of the saddle less that of the path's end.", "eV": {"r²SCAN+rVV10": 1.13, "CCSD(T) on a cluster": 1.41, "HSE06-D3(BJ)": 1.2, "rev-vdW-DF2": 1.12, "RPBE": 1.37, "ωB97M-V on a cluster": 1.39}, "agreement": "The slab's 3 methods with dispersion span 0.08 eV, or 7% of r²SCAN+rVV10's value.", "zero_point_term_to_add_eV": {"r²SCAN+rVV10": -0.13}}, {"quantity": "adsorption energy", "definition": "The energy of the adsorbed complex less that of the reactants apart. It's negative where the gas binds, before it reacts. Only places near the reacting sites were searched.", "eV": {"r²SCAN+rVV10": -1.05, "CCSD(T) on a cluster": -0.94, "HSE06-D3(BJ)": -0.98, "rev-vdW-DF2": -0.98, "RPBE": -0.42, "ωB97M-V on a cluster": -0.93}, "agreement": "The slab's 3 methods with dispersion agree on the sign, and span 0.07 eV, or 7% of r²SCAN+rVV10's value. RPBE, without dispersion, has the same sign as r²SCAN+rVV10."}, {"quantity": "reaction energy", "definition": "The energy of the products apart less that of the reactants apart. It's negative where the step releases energy. The surface after was relaxed from this path's end, and may not be in its lowest form.", "eV": {"r²SCAN+rVV10": -1.02, "CCSD(T) on a cluster": -1.04, "HSE06-D3(BJ)": -0.98, "rev-vdW-DF2": -1.05, "RPBE": -1.18, "ωB97M-V on a cluster": -1.01}, "agreement": "The slab's 3 methods with dispersion agree on the sign, and span 0.07 eV, or 7% of r²SCAN+rVV10's value. RPBE, without dispersion, has the same sign as r²SCAN+rVV10."}, {"quantity": "reaction energy to the lowest product found", "definition": "The same equation's energy, to the lowest product of a separate search over sites and conformers, which a learned potential proposed and DFT relaxed. No path to that product was calculated. This case's series take this value. Its route or site, before it relaxed: at the grafted Al, with the molecule's hydrogen going straight to the Me. In it Al112 is bonded to O98, O122, C117 and O105; O122 is bonded to C121 and Al112.", "eV": {"r²SCAN+rVV10": -1.94, "HSE06-D3(BJ)": -1.81, "rev-vdW-DF2": -1.9, "RPBE": -1.71}, "agreement": "The slab's 3 methods with dispersion agree on the sign, and span 0.13 eV, or 7% of r²SCAN+rVV10's value. RPBE, without dispersion, has the same sign as r²SCAN+rVV10."}, {"quantity": "reaction energy before anything leaves", "definition": "The energy of the path's end less that of the reactants apart.", "eV": {"r²SCAN+rVV10": -1.34, "CCSD(T) on a cluster": -1.29, "HSE06-D3(BJ)": -1.26, "rev-vdW-DF2": -1.29, "RPBE": -1.03, "ωB97M-V on a cluster": -1.3}, "agreement": "The slab's 3 methods with dispersion agree on the sign, and span 0.08 eV, or 6% of r²SCAN+rVV10's value. RPBE, without dispersion, has the same sign as r²SCAN+rVV10."}, {"quantity": "desorption energy of what leaves", "definition": "The energy of the products apart less that of the path's end. It includes the surface's relaxation afterwards, and no barrier to it was searched for.", "eV": {"r²SCAN+rVV10": 0.32, "CCSD(T) on a cluster": 0.25, "HSE06-D3(BJ)": 0.28, "rev-vdW-DF2": 0.23, "RPBE": -0.15, "ωB97M-V on a cluster": 0.3}, "agreement": "The slab's 3 methods with dispersion agree on the sign, and span 0.09 eV, or 28% of r²SCAN+rVV10's value. RPBE, without dispersion, has the opposite sign to r²SCAN+rVV10.", "zero_point_term_to_add_eV": {"r²SCAN+rVV10": -0.04}}], "rate_constants": {"about": "log₁₀ of rates in s⁻¹ over one saddle at one site, by harmonic transition-state theory. Each takes its method's energies, and r²SCAN+rVV10's quantum vibrations of the atoms that the zero-point terms cover, with those under 50 cm⁻¹ raised to that. The spread is that of the methods with dispersion. It isn't the whole error, since tunnelling, other paths, anharmonic motion and the other atoms' entropy are left out. None is given where a barrier is too low for the theory, or from a molecule that the method binds by under 3kT. They haven't been checked against measurements, and aren't rates of growth or etching.", "tables": [{"of": "From the adsorbed complex over the saddle. The molecule can desorb instead, so this doesn't rank gases by how readily they react.", "rates": [{"celsius": 100, "log10_per_second": {"r²SCAN+rVV10": 3.0, "CCSD(T) on a cluster": 0.1, "HSE06-D3(BJ)": 1.9, "rev-vdW-DF2": 3.3, "RPBE": 4.2, "ωB97M-V on a cluster": 0.6}, "spread_in_decades": 3.2}, {"celsius": 200, "log10_per_second": {"r²SCAN+rVV10": 4.9, "CCSD(T) on a cluster": 2.6, "HSE06-D3(BJ)": 4.1, "rev-vdW-DF2": 5.2, "RPBE": 5.8, "ωB97M-V on a cluster": 3.0}, "spread_in_decades": 2.6}, {"celsius": 300, "log10_per_second": {"r²SCAN+rVV10": 6.2, "CCSD(T) on a cluster": 4.3, "HSE06-D3(BJ)": 5.5, "rev-vdW-DF2": 6.4, "RPBE": 6.9, "ωB97M-V on a cluster": 4.6}, "spread_in_decades": 2.1}, {"celsius": 400, "log10_per_second": {"r²SCAN+rVV10": 7.0, "CCSD(T) on a cluster": 5.4, "HSE06-D3(BJ)": 6.4, "rev-vdW-DF2": 7.2, "RPBE": 7.7, "ωB97M-V on a cluster": 5.7}, "spread_in_decades": 1.8}]}, {"of": "Backwards from the path's end over the saddle. The molecule can desorb instead, so this doesn't rank gases by how readily they react.", "rates": [{"celsius": 100, "log10_per_second": {"r²SCAN+rVV10": -2.3, "CCSD(T) on a cluster": -6.1, "HSE06-D3(BJ)": -3.2, "rev-vdW-DF2": -2.2, "RPBE": null, "ωB97M-V on a cluster": -5.8}, "spread_in_decades": 3.9}, {"celsius": 200, "log10_per_second": {"r²SCAN+rVV10": 0.4, "CCSD(T) on a cluster": -2.6, "HSE06-D3(BJ)": -0.3, "rev-vdW-DF2": 0.5, "RPBE": null, "ωB97M-V on a cluster": -2.4}, "spread_in_decades": 3.1}, {"celsius": 300, "log10_per_second": {"r²SCAN+rVV10": 2.1, "CCSD(T) on a cluster": -0.3, "HSE06-D3(BJ)": 1.5, "rev-vdW-DF2": 2.2, "RPBE": null, "ωB97M-V on a cluster": -0.2}, "spread_in_decades": 2.5}, {"celsius": 400, "log10_per_second": {"r²SCAN+rVV10": 3.4, "CCSD(T) on a cluster": 1.3, "HSE06-D3(BJ)": 2.9, "rev-vdW-DF2": 3.5, "RPBE": null, "ωB97M-V on a cluster": 1.4}, "spread_in_decades": 2.2}]}]}, "notes": ["HSE06-D3(BJ)'s exact exchange is on VASP's coarser grid (PRECFOCK = Fast). "], "states": {"about": "All of these are r²SCAN+rVV10's, unless a key names another method. An atom's number is its place in the cell, and a bonded neighbour is any atom within about 1.3 times the sum of the covalent radii, which at a saddle can be a mere contact. Energies count from the surface before the step, with any arriving gas far away. An imaginary wavenumber is from DFT's curvature along a direction that the optimiser's model gave, so its size is roughly a lower limit. Stiff vibrations are the harmonic ones above 1300 cm⁻¹, of the atoms around the reacting bonds alone. A slab's gap and edges are those of the whole thin slab at its k-points, surface states and underside included, so they aren't the material's own. Where a molecule has no bound empty level, its LUMO is a state of its box. The dipole is the whole cell's, and is positive where its positive end is on top. Bader's charges are from VASP's smooth valence density, in basins that critic2 found, and in tests lay up to 0.23 e from those of our DFT code (about 6% of Si's, and 10% of H's). ", "in_order": [{"state": "the surface before the step", "is": "a minimum", "lengths_Å": {"H109–C113": 2.29, "O106–H109": 0.97, "Al112–C113": 1.96}, "stiff_vibrations_per_cm": [1459, 1466, 2983, 3054, 3065, 3725], "bonded_neighbours_Å": {"O106": "H109 0.97, Si82 1.62", "H109": "O106 0.97", "Al112": "O98 1.75, O105 1.99, C113 1.96, C117 1.96", "C113": "H114 1.10, H115 1.10, H116 1.10, Al112 1.96"}, "bader_charges_e": {"O106": -1.46, "H109": 0.65, "Al112": 2.37, "C113": -0.65}, "gap_eV": {"r²SCAN+rVV10": 5.11, "HSE06-D3(BJ)": 5.93}, "band_edges_from_the_vacuum_eV": {"r²SCAN+rVV10": {"highest_filled": -6.67, "lowest_empty": -1.56}, "HSE06-D3(BJ)": {"highest_filled": -7.3, "lowest_empty": -1.37}}, "dipole_e_Å": -0.08}, {"state": "the arriving gas", "is": "a molecule of CH₄O", "lengths_Å": {"O122–H126": 0.96}, "stiff_vibrations_per_cm": [1357, 3803], "bonded_neighbours_Å": {"O122": "H126 0.96, C121 1.42", "H126": "O122 0.96"}, "bader_charges_e": {"O122": -1.17, "H126": 0.61}, "homo_lumo_gap_eV": {"r²SCAN+rVV10": 6.37, "HSE06-D3(BJ)": 7.05}}, {"state": "the adsorbed complex", "is": "a minimum off the path, the lowest that was found with the gas whole, which may lie at another site", "energy_eV": -1.05, "lengths_Å": {"O122–H126": 0.97, "O122–H102": 1.43, "H126–O107": 2.13}, "stiff_vibrations_per_cm": [1350, 1456, 1465, 2977, 3045, 3060, 3612, 3721], "bonded_neighbours_Å": {"H102": "O105 1.06", "O107": "H110 0.97, Si83 1.63", "O122": "H126 0.97, C121 1.44", "H126": "O122 0.97"}, "bader_charges_e": {"H102": 0.69, "O107": -1.48, "O122": -1.2, "H126": 0.67, "sum over the atoms from the gas": 0.07}, "gap_eV": {"r²SCAN+rVV10": 4.94, "HSE06-D3(BJ)": 5.75}, "dipole_e_Å": 0.04}, {"state": "the path's start", "is": "a minimum", "energy_eV": -0.7, "lengths_Å": {"Al112–O122": 1.97, "H126–O106": 1.61, "H109–C113": 2.39, "O122–H126": 1.0, "O106–H109": 0.97, "Al112–C113": 1.97}, "other_bonds_since_the_reactants": "O105–Al112 parted"}, {"state": "the saddle", "is": "a saddle", "energy_eV": -0.21, "lengths_Å": {"Al112–O122": 1.89, "H126–O106": 1.3, "H109–C113": 1.41, "O122–H126": 1.12, "O106–H109": 1.22, "Al112–C113": 2.07}, "angles_deg": {"H126–O122–Al112": 98, "C113–Al112–O122": 103, "O122–H126–O106": 158, "H109–O106–H126": 87, "O106–H109–C113": 170, "Al112–C113–H109": 76}, "imaginary_wavenumber_per_cm": 1140, "bonded_neighbours_Å": {"O106": "H109 1.22, Si82 1.62", "H109": "O106 1.22", "Al112": "O98 1.71, O122 1.89, C117 1.94, C113 2.07", "C113": "H115 1.09, H116 1.10, H114 1.10, Al112 2.07", "O122": "H126 1.12, C121 1.45, Al112 1.89", "H126": "O122 1.12"}, "bader_charges_e": {"O106": -1.46, "H109": 0.48, "Al112": 2.4, "C113": -0.69, "O122": -1.31, "H126": 0.67}, "gap_eV": {"r²SCAN+rVV10": 5.74, "HSE06-D3(BJ)": 6.51}, "dipole_e_Å": 0.44, "other_bonds_since_the_reactants": "O105–Al112 parted"}, {"state": "the path's end", "is": "a minimum", "energy_eV": -1.34, "lengths_Å": {"Al112–O122": 1.74, "H126–O106": 0.98, "H109–C113": 1.1, "O122–H126": 1.76, "O106–H109": 2.44, "Al112–C113": 2.58}, "bonded_neighbours_Å": {"O106": "H126 0.98, Si82 1.61", "H109": "C113 1.10", "Al112": "O98 1.69, O122 1.74, C117 1.93", "C113": "H116 1.09, H115 1.09, H114 1.09, H109 1.10", "O122": "C121 1.43, Al112 1.74", "H126": "O106 0.98"}, "bader_charges_e": {"O106": -1.51, "H109": 0.06, "Al112": 2.39, "C113": -0.15, "O122": -1.37, "H126": 0.69}, "gap_eV": {"r²SCAN+rVV10": 6.35, "HSE06-D3(BJ)": 7.18}, "dipole_e_Å": 0.59, "other_bonds_since_the_reactants": "O105–Al112 parted"}, {"state": "the surface after the step", "is": "a minimum", "lengths_Å": {"Al112–O122": 1.73, "H126–O106": 0.97, "O122–H126": 1.8}, "stiff_vibrations_per_cm": [3539], "bonded_neighbours_Å": {"O106": "H126 0.97, Si82 1.61", "Al112": "O98 1.68, O122 1.73, C117 1.92", "O122": "C121 1.44, Al112 1.73", "H126": "O106 0.97"}, "bader_charges_e": {"O106": -1.5, "Al112": 2.37, "O122": -1.37, "H126": 0.69}, "gap_eV": {"r²SCAN+rVV10": 6.25, "HSE06-D3(BJ)": 7.26}, "band_edges_from_the_vacuum_eV": {"r²SCAN+rVV10": {"highest_filled": -7.49, "lowest_empty": -1.25}, "HSE06-D3(BJ)": {"highest_filled": -8.38, "lowest_empty": -1.12}}, "dipole_e_Å": 0.5, "other_bonds_since_the_reactants": "O105–Al112 parted"}, {"state": "the leaving gas", "is": "a molecule of CH₄", "lengths_Å": {"H109–C113": 1.09}, "bonded_neighbours_Å": {"H109": "C113 1.09", "C113": "H116 1.09, H114 1.09, H109 1.09, H115 1.09"}, "bader_charges_e": {"H109": 0.01, "C113": 0.01}, "homo_lumo_gap_eV": {"r²SCAN+rVV10": 9.67, "HSE06-D3(BJ)": 10.15}}]}, "structures": {"about": "Positions in Å of the reacting groups and the atoms that hold them, with the vacuum along +z. The slab is periodic in its plane, so two bonded atoms may be printed a cell apart. The minima and saddles are r²SCAN+rVV10's.", "the path's start": "Si82 3.44 2.77 12.77; O98 3.23 -1.42 13.86; O106 3.27 2.17 14.29; H109 4.08 1.85 14.71; Al112 3.10 -1.01 15.54; C113 4.64 0.05 16.17; H114 5.32 -0.56 16.77; H115 4.38 0.90 16.81; H116 5.27 0.41 15.35; C117 2.26 -2.34 16.70; C121 1.26 0.91 16.72; O122 1.74 0.41 15.44; H123 2.09 1.25 17.33; H124 0.56 1.73 16.54; H125 0.75 0.08 17.20; H126 2.20 1.16 14.96", "the saddle": "Si82 3.40 2.76 12.80; O98 3.27 -1.35 13.85; O106 3.23 2.12 14.28; H109 4.03 1.38 14.82; Al112 3.31 -0.62 15.40; C113 4.93 0.66 15.64; H114 5.50 -0.28 15.58; H115 4.88 0.96 16.69; H116 5.62 1.35 15.15; C117 3.24 -1.74 16.98; C121 1.45 1.09 16.71; O122 1.84 0.57 15.42; H123 2.29 1.59 17.20; H124 0.64 1.81 16.57; H125 1.10 0.27 17.33; H126 2.30 1.39 14.82", "the path's end": "Si82 3.44 2.77 12.83; O98 3.12 -1.47 13.84; O106 3.36 2.20 14.33; H109 4.44 0.32 15.44; Al112 2.51 -1.13 15.38; C113 4.74 -0.25 16.33; H114 4.76 -1.33 16.16; H115 4.15 0.02 17.21; H116 5.78 0.03 16.51; C117 2.16 -2.47 16.72; C121 1.32 1.01 16.71; O122 1.67 0.40 15.46; H123 2.06 1.78 16.96; H124 0.34 1.49 16.61; H125 1.27 0.28 17.52; H126 2.64 1.59 14.60"}, "run_times": ["search for the lowest product with the learned potential PET-MAD and D3(BJ), 2 runs (125 to 126 atoms): 918 to 978 s each on 16 vCPUs (AMD EPYC).", "first guesses at the step's saddles with the learned potential PET-MAD and D3(BJ), 2 runs (125 to 126 atoms): 400 to 530 s each on 16 vCPUs (AMD EPYC, Intel Xeon).", "relaxations with a learned potential, and not DFT, 3 runs (120 to 126 atoms): 39 to 61 s each on one shared H100.", "checks of the proposed structures with the learned potential PET-MAD and D3(BJ), 3 runs (125 to 126 atoms): 47 to 485 s each on 8 vCPUs (AMD EPYC).", "search for the step's paths with the learned potential PET-MAD and D3(BJ) (126 atoms): 5,846 s on 16 vCPUs (AMD EPYC).", "searches for saddles and their ends with a learned potential, and not DFT, 3 runs (126 atoms): 35 to 380 s each on one shared H100.", "single points of a molecule or a capped cluster in HSE06-D3(BJ), ωB97M-V, r²SCAN+rVV10, in a triple-zeta basis, in PySCF, 7 runs (5 to 29 atoms): 11 to 291 s each on 8 vCPUs (AMD EPYC, Intel Xeon).", "CCSD(T) of a molecule or a capped cluster in a triple-zeta basis, with MP2 in a quadruple-zeta one, in PySCF, 5 runs (23 to 29 atoms): 769 to 2,034 s each on 16 vCPUs (AMD EPYC, Intel Xeon).", "CCSD(T) of a molecule or a capped cluster in a triple-zeta basis, with MP2 in a quadruple-zeta one, in PySCF, 2 runs (5 to 6 atoms): 7 to 11 s each on 8 vCPUs (AMD EPYC)."]}